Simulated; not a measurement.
{"formula": "K4Be3O5", "space_group": "C2/c", "property": "electric field gradients and quadrupole couplings", "method": {"name": "r²SCAN", "program": "dft", "known_error": "In our tests on 74 crystals, 83 quadrupole couplings of various elements lay typically 10% from the measured ones, and within 25% four times in five, though small ones can be far off."}, "notes": ["The gradients are for atoms at rest. Vzz is the tensor's principal value of largest size. A coupling is the size of eQVzz/h, for the isotope's tabulated quadrupole moment Q (Stone, IAEA, INDC(NDS)-0833, 2021). A site's number counts its element's sites in the structure's order.", "The remaining notes are on the crystal's structure and ground state.", "The gap in r²SCAN is typically 20 to 30% too narrow, by our tests."], "caution": "Some of these results are doubtful; see the notes after them.", "values": {"sites": {"K1": {"Vzz_1e21_V_per_m2": 4.24, "asymmetry": 0.94, "Vzz_axis": "at 85° to its shortest bond (to O)", "isotope": "39K", "quadrupole_coupling_size_MHz": 6.19, "highest_NQR_line_MHz": 3.52}, "K2": {"Vzz_1e21_V_per_m2": 2.75, "asymmetry": 0.7, "Vzz_axis": "at 88° to its shortest bond (to O)", "isotope": "39K", "quadrupole_coupling_size_MHz": 4.01, "highest_NQR_line_MHz": 2.16}, "Be1": {"Vzz_1e21_V_per_m2": 1.19, "asymmetry": 0.03, "isotope": "9Be", "quadrupole_coupling_size_MHz": 1.52, "highest_NQR_line_MHz": 0.76}, "Be2": {"Vzz_1e21_V_per_m2": 0.116, "asymmetry": 1.0, "isotope": "9Be", "quadrupole_coupling_size_MHz": 0.149, "highest_NQR_line_MHz": 0.086}, "Be3": {"Vzz_1e21_V_per_m2": 1.17, "asymmetry": 0.06, "isotope": "9Be", "quadrupole_coupling_size_MHz": 1.5, "highest_NQR_line_MHz": 0.75}, "O1": {"Vzz_1e21_V_per_m2": 1.7, "asymmetry": 0.92, "isotope": "17O", "quadrupole_coupling_size_MHz": 1.05, "highest_NQR_line_MHz": 0.282}, "O2": {"Vzz_1e21_V_per_m2": -1.19, "asymmetry": 0.1, "isotope": "17O", "quadrupole_coupling_size_MHz": 0.734, "highest_NQR_line_MHz": 0.22}, "O3": {"Vzz_1e21_V_per_m2": 0.84, "asymmetry": 0.43, "isotope": "17O", "quadrupole_coupling_size_MHz": 0.522, "highest_NQR_line_MHz": 0.151}}}, "structure": {"cell": {"a": 10.28, "b": 7.214, "c": 10.733, "beta": 118.1}, "sites": [["K", "8f", 0.1659, 0.107, 0.0937], ["K", "8f", 0.1726, 0.4203, 0.5767], ["Be", "4e", 0, 0.2314, 0.25], ["Be", "4e", 0, 0.5197, 0.25], ["Be", "4e", 0, 0.8096, 0.25], ["O", "4e", 0, 0.021, 0.25], ["O", "8f", 0.052, 0.324, 0.8783], ["O", "8f", 0.1274, 0.3609, 0.2672]], "relaxed_in": "r²SCAN", "starting_structure": "a calculated one from the Materials Project"}, "ground_state": {"method": "r²SCAN", "program": "dft", "energy_above_hull_meV_per_atom": 0, "magnetic_order": "none"}, "notes_on_the_results": {"notes": ["Where the asymmetry is near 1, Vzz's sign and axis say little."]}, "run_times": {"this_property": ["r²SCAN single point with electric field gradients (24 atoms, 120 k-points): 10 s on 16 vCPUs (AMD EPYC)."]}}